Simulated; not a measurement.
{"formula": "Au3ScO6", "space_group": "P-1", "property": "spin–orbit splittings at the band edges", "method": {"name": "r²SCAN with spin–orbit coupling", "program": "dft", "known_error": "In our tests on 11 semiconductors with no atom heavier than tellurium, r²SCAN's split-off energies were typically 5% under the measured ones (in Carrier and Wei, arXiv:cond-mat/0403409), while its gaps are usually too narrow, and its spin splittings have had only one test against measurement (Sakano et al., arXiv:1205.3005)."}, "notes": ["The bands, and so the gap, were made self-consistent with spin–orbit coupling, with no atom moved.", "The crystal has an inversion, which with time reversal keeps every level twofold, so no band's spins are split.", "Coordinates of k are in the reciprocal axes of the conventional cell.", "The remaining notes are on the crystal's structure and ground state.", "In our tests on compounds of Rh, Ir, Pd, Pt or Au with oxygen or a halogen, the gap in r²SCAN was typically 30 to 50% narrower than HSE06's, which may itself be too wide."], "values": {"r²SCAN_gap_without_the_coupling_eV": 1.28, "r²SCAN_gap_with_the_coupling_eV": 1.26, "valence_top_at": "zone-boundary point k = (0.5, 0.5, 0.5)", "conduction_bottom_at": "zone-boundary point k = (0.5, 0.5, 0.5)", "valence_spin_splitting_meV": 0, "valence_spin_splitting_coefficient_α_eV_Å": 0, "conduction_spin_splitting_meV": 0, "conduction_spin_splitting_coefficient_α_eV_Å": 0}, "structure": {"cell": {"a": 4.367, "b": 5.727, "c": 5.832, "alpha": 67.9, "beta": 87.1, "gamma": 90.82}, "sites": [["Au", "1a", 0, 0, 0], ["Au", "1e", 0.5, 0.5, 0], ["Au", "1f", 0.5, 0, 0.5], ["Sc", "1g", 0, 0.5, 0.5], ["O", "2i", 0.1793, 0.1435, 0.6517], ["O", "2i", 0.2393, 0.6884, 0.154], ["O", "2i", 0.3172, 0.6549, 0.6745]], "relaxed_in": "r²SCAN", "starting_structure": "a guess, made by putting other elements into another crystal's structure, and relaxing or resizing it with learned potentials"}, "ground_state": {"method": "r²SCAN", "program": "dft", "energy_above_hull_meV_per_atom": 0, "magnetic_order": "none"}, "notes_on_the_results": {"notes": ["Without the coupling, neither edge is a threefold level that lies clear of the other bands, so no split-off energy is given."]}, "run_times": {"this_property": ["r²SCAN+SOC single point with band energies (10 atoms, 72 k-points, with a search for the band edges over many further k-points): 11 s on 16 vCPUs (AMD EPYC)."]}}